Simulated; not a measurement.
{"subject": "4H-SiC with B on 6.25% of the Si sites (3.0×10²¹ cm⁻³)", "series": ["Dopants on 6.25% of the Si sites of 4H-SiC (3.0×10²¹ cm⁻³)", "B on Si in 4H-SiC"], "host": {"name": "4H-SiC", "space_group": "P6_3mc", "conventional_vectors_ang": {"a": [1.539, -2.665, 0.0], "b": [-3.078, 0.0, 0.0], "c": [0.0, 0.0, -10.077]}, "about": "Its lattice was relaxed beforehand in our DFT code, with r²SCAN.", "conduction_edge_at": "M", "valence_edge_at": "Γ"}, "cell": {"about": "One neutral dopant in a periodic cell with the undoped lattice, so the dopants form an ordered array, all of them substitutional, with no pairs, clusters or compensating defects. It doesn't show whether so much can be dissolved, or how much of it would be active in a real sample. In particular, one neutral dopant can't form a negative DX centre by taking another's electron.", "formula": "Si15C16B", "nearest_dopants_apart_ang": 6.2, "vectors_ang": [[6.156, 0.0, 0.0], [-3.078, 5.331, 0.0], [0.0, 0.0, 10.077]]}, "structure": {"method": "r²SCAN in VASP 6.6.1 (our patched build), on a k-mesh of 4×4×4, shifted off Γ, with our own optimiser. PBEsol first relaxed 12 starts with no symmetry in a cell of 72 atoms: the dopant on each of the 2 distinct sites, and on the best one or two, with its neighbours moved out or in, with a bond broken in either of two ways, and shaken. r²SCAN then relaxed the lowest few there, each with the symmetry that it nearly had, and the best once more with no symmetry and a bond stretched. The lowest, and up to three others that might be lower at this concentration, were then relaxed in this cell. A form with less symmetry is taken only if it's lower by about 0.03 eV. In r²SCAN, a dopant whose valence differs from the replaced atom's began with a moment, and unless one is given lost it, or was lower without it. A hybrid's own relaxation, which wasn't run, might trap a carrier that this leaves free. On a k-mesh of 6×6×6, shifted off Γ, the best form's forces were large, so it was relaxed again there. The other forms' energies are from before that, on the first mesh.", "site": "Si 2b, beside 4 C (hexagonal)", "point_group": "3m", "keeps_the_site's_symmetry": true, "dopant's_move_ang": 0.03, "bonds_ang": ["C 1.735", "C 1.800", "C 1.800", "C 1.800"], "the_replaced_atom's_bonds_ang": ["C 1.886", "C 1.886", "C 1.886", "C 1.895"], "atoms_near_the_dopant_ang": ["B 0.000 0.000 0.000", "C 0.000 0.000 1.735", "C 1.462 0.844 -0.624", "C -1.462 0.844 -0.624", "C 0.000 -1.689 -0.624", "Si 1.521 0.878 2.451", "Si -1.521 0.878 2.451", "Si 0.000 -1.757 2.451", "Si 1.524 0.880 -2.513", "Si -1.524 0.880 -2.513", "Si 0.000 -1.760 -2.513"], "other_forms": [{"energy_over_it_eV": 0.03, "site": "Si 2a, beside 4 C (quasi-cubic)", "point_group": "3m", "keeps_the_site's_symmetry": true, "dopant's_move_ang": 0.05, "bonds_ang": ["C 1.709", "C 1.805", "C 1.805", "C 1.805"]}], "notes": ["Another site or form lies close, and the other methods might prefer it."]}, "lattice_strain": {"method": "r²SCAN in VASP 6.6.1 (our patched build): the doped cell's stress, less the undoped cell's and corrected for the plane waves' cutoff and the forces left on its atoms, over the host's stiffness. This is the strain that would free the cell, to first order, averaged over the dopant's orientations. It includes the free carriers' own effect. The bands below are at the undoped lattice, and the gap's further change is the undoped host's under this strain, in r²SCAN.", "known_error": "Against measured lattices, for 17 dopants in Si, Ge, diamond, GaAs, GaSb and two oxides, the median error in the strain over the dopants' density was 0.25 Å³, or 9%, with every sign right, which passed our check. In those oxides, Nb's in SrTiO₃ was 1% too large, and Sn's in In₂O₃ 37% too small. It has no layered host.", "mean_linear_strain_percent": -0.617, "by_axis_percent": {"across c": -0.634, "along c": -0.581}, "linear_strain_over_the_dopants'_density_ang3": -2.04, "gap's_further_change_eV": 0.005}, "bands": {"method": "Each method is a self-consistent run in VASP 6.6.1 (our patched build) on the structure above, with a Gaussian smearing of 0.08 eV and no spin–orbit coupling. Our own script unfolds its orbitals by projecting them on the host's Bloch states. A doped cell's band edge is where most of the weight of the host's edge state has gone, so the dopant's own states may lie in the gap beyond it. Where the dopant splits degenerate states, an edge or valley is the mean of those that fold onto one k-point of the cell. Changes are from the same cell with no dopant, and an edge's own shift is against the mean potential at the cores of the host's atoms beyond the dopant's neighbours. A share on an atom is that of the weight within all the atoms' spheres. Carriers count as free where over half of their orbital (or 35%, if that gives a whole number of them) lies on the host's few states nearest the edge, or nearly all on its nearest dozen, and the edge itself holds some. Two filled orbitals that share one such state evenly count as one. The plane waves reach 430 eV, with the PAW files B_GW, C_GW and Si_GW. The undoped host's Fermi surface for that many carriers comes from fine k-meshes of its primitive cell, in the same method, at 0 K, and gives the rigid bands' values. The unfolded band's shift and slope at 4 pairs of k-points then give the values with the dopant, and those with the same carriers in a uniform background in its place. Those points lie away from the array's Bragg planes, on HSE06's surface for the nearest of 0.5, 1, 2 or 3 carriers in the cell. An ordered array also slows an orbital just by mixing in the host's states that it folds nearby, as a random alloy wouldn't. So the slope is divided by that which the same mixture of up to 14 of the nearest would have in the rigid bands. The Fermi level and the edges keep the array's repulsion between those states, except among nearly level ones, whose mean is taken. The optical mass is ne²/ε₀ωp², with ωp unscreened, so a measured plasma edge lies lower by about √ε∞. It has no enhancement by phonons. None of these functionals has the carriers' dynamical screening, which narrows a real doped crystal's gap, and only the hybrid has part of their exchange. The array folds host states near the valence edge onto each other, and the dopant's self-consistent potential mixes them. The scattering potential is the root-mean-square matrix element between those that first become nearly level, about 0.60 eV from the edge and 1.18 Å⁻¹ apart, times the cell's volume. Where a second band is nearly level at the same wavevector, the mean includes the element with it too, which may be zero by symmetry. In the Born approximation the rate of scattering between them goes as its square. It isn't a mobility, and says nothing of scattering between other states. It's left out where the dopant mixes them strongly with further levels.", "known_error": "The masses missed our check against measured plasma energies: for 10 pairs of host and dopant, HSE06's median error was 32%, and the meta-GGAs' 19 to 34%. In HSE06, Mo in In₂O₃ got no mass, and counts as a miss. P in Ge was within 1%, Sn in In₂O₃ about 10% too light, C in GaAs 45% too heavy, and Nb in SrTiO₃ 65% too light. Two labs' masses for Al in ZnO themselves differ by a factor of 1.8. The rise of the absorption edge, or of the Fermi level over the valence edge, missed our check: for 10 donors in oxides and GaN, HSE06's was always above the measured one, by a median of 0.24 eV, or 82%, and the meta-GGAs' by 0.23 to 0.29 eV. It had the right order in 39 of the 41 pairs of one lab's samples that differ by over 0.05 eV. The gap's narrowing by carriers missed our check: for Si in β-Ga₂O₃ and Zn in GaAs, HSE06 gave only about 12% of that inferred from measurements, and the meta-GGAs about 5%. In our tests on F in ZnO and Al in Si, a cutoff of 620 eV with finer grids moved the meta-GGAs' change of gap, Fermi level and mass by at most 1%. For Al in 54 atoms of Si, a finer k-mesh moved HSE06's by 3%, 1% and under 1%. The array's shape matters. For 147 dopants in two shapes of cell, scaled to one concentration, r²SCAN's change of gap differed by a median of 0.012 eV (28% of it), and for one in ten by over 0.04 eV, or more than its own size. Between two shapes of cell, for 120 donors and acceptors in r²SCAN, the dopant's effect on the Fermi level differed by a median of 0.006 eV (2% of its depth), and for one in ten by over 0.04 eV (9%). Its effect on the mass differed by under 4% of the mass for nine in ten.", "HSE06, a screened hybrid": {"k_mesh": "3×3×3, through Γ", "spin": "It was run without spin.", "outcome": "Each dopant gives 1 free hole to the host's valence band, or 3.0×10²¹ cm⁻³.", "undoped_gap_eV": 3.137, "gap_change_eV": -0.206, "conduction_edge": {"shift_eV": 0.243, "weight_kept_percent": 99, "on_the_dopant_percent": 0.6, "split_between": [{"shift_eV": 0.147, "weight_percent": 69}, {"shift_eV": 0.455, "weight_percent": 23}, {"shift_eV": 0.496, "weight_percent": 7}]}, "valence_edge": {"shift_eV": 0.449, "weight_kept_percent": 85, "on_the_dopant_percent": 3.8, "split_between": [{"shift_eV": -0.371, "weight_percent": 12}, {"shift_eV": 0.449, "weight_percent": 85}]}, "free_holes": {"undoped_in_a_uniform_background": {"gap_change_eV": -0.04, "optical_mass_in_electron_masses": 1.01, "unscreened_plasma_energy_eV": 2.03}, "undoped_with_rigid_bands": {"optical_mass_in_electron_masses": 1.08, "optical_mass_by_axis": {"across c": 1.12, "along c": 1.0}, "unscreened_plasma_energy_eV": 1.97, "states_at_the_fermi_level_per_eV_cm3": 1.4e+22}}, "band_at_the_fermi_surface": {"slope_over_the_undoped_band's": 1.05, "at_each_pair_of_k_points": [1.1, 0.97, 1.12, 1.02], "with_only_the_seven_nearest_put_down_to_the_array": 1.03, "with_the_array's_own_slowing": 0.95, "weight_kept_percent": 81, "on_the_dopant_percent": 4.3, "mostly_in_its_shell": "p", "on_the_replaced_atom_when_undoped_percent": 1.8}, "scattering_potential_for_holes_eV_ang3": 40.0, "notes": ["The dopant's effect on the Fermi level's depth is uncertain. Against the uniform background it's +0.01 eV by the sampled k-points, but +0.05 eV by the two cells' own k-meshes, of a depth of 0.40 eV."]}, "r²SCAN, a meta-GGA": {"k_mesh": "6×6×6, shifted off Γ", "spin": "It was run without spin.", "outcome": "Each dopant gives 1 free hole to the host's valence band, or 3.0×10²¹ cm⁻³.", "undoped_gap_eV": 2.605, "gap_change_eV": -0.079, "conduction_edge": {"shift_eV": 0.237, "weight_kept_percent": 99, "on_the_dopant_percent": 0.6, "split_between": [{"shift_eV": 0.142, "weight_percent": 70}, {"shift_eV": 0.461, "weight_percent": 21}, {"shift_eV": 0.502, "weight_percent": 7}]}, "valence_edge": {"shift_eV": 0.316, "weight_kept_percent": 86, "on_the_dopant_percent": 3.6, "split_between": [{"shift_eV": -0.387, "weight_percent": 11}, {"shift_eV": 0.316, "weight_percent": 86}]}, "free_holes": {"undoped_in_a_uniform_background": {"gap_change_eV": 0.074, "optical_mass_in_electron_masses": 1.13, "unscreened_plasma_energy_eV": 1.92}, "undoped_with_rigid_bands": {"optical_mass_in_electron_masses": 1.12, "optical_mass_by_axis": {"across c": 1.16, "along c": 1.05}, "unscreened_plasma_energy_eV": 1.93, "states_at_the_fermi_level_per_eV_cm3": 1.4e+22}, "rigid_bands'_change_with_spin_orbit_coupling": {"fermi_level's_depth_eV": 0.004, "optical_mass_percent": 0}}, "band_at_the_fermi_surface": {"slope_over_the_undoped_band's": 0.98, "at_each_pair_of_k_points": [1.03, 0.91, 1.03, 0.96], "with_only_the_seven_nearest_put_down_to_the_array": 0.96, "with_the_array's_own_slowing": 0.89, "weight_kept_percent": 82, "on_the_dopant_percent": 4.1, "mostly_in_its_shell": "p", "on_the_replaced_atom_when_undoped_percent": 1.7}, "scattering_potential_for_holes_eV_ang3": 35.0, "notes": ["The dopant's effect on the Fermi level's depth is uncertain. Against the uniform background it's +0.01 eV by the sampled k-points, but +0.07 eV by the two cells' own k-meshes, of a depth of 0.35 eV."]}, "TASK, a meta-GGA made for band gaps": {"k_mesh": "6×6×6, shifted off Γ", "spin": "It was run without spin.", "outcome": "Each dopant gives 1 free hole to the host's valence band, or 3.0×10²¹ cm⁻³.", "undoped_gap_eV": 2.955, "gap_change_eV": -0.097, "conduction_edge": {"shift_eV": 0.244, "weight_kept_percent": 99, "on_the_dopant_percent": 0.6, "split_between": [{"shift_eV": 0.164, "weight_percent": 77}, {"shift_eV": 0.523, "weight_percent": 16}]}, "valence_edge": {"shift_eV": 0.341, "weight_kept_percent": 86, "on_the_dopant_percent": 3.3, "split_between": [{"shift_eV": -0.407, "weight_percent": 12}, {"shift_eV": 0.341, "weight_percent": 86}]}, "free_holes": {"undoped_in_a_uniform_background": {"gap_change_eV": 0.078, "optical_mass_in_electron_masses": 1.07, "unscreened_plasma_energy_eV": 1.97}, "undoped_with_rigid_bands": {"optical_mass_in_electron_masses": 1.06, "optical_mass_by_axis": {"across c": 1.11, "along c": 0.99}, "unscreened_plasma_energy_eV": 1.98, "states_at_the_fermi_level_per_eV_cm3": 1.4e+22}}, "band_at_the_fermi_surface": {"slope_over_the_undoped_band's": 0.98, "at_each_pair_of_k_points": [1.03, 0.91, 1.04, 0.96], "with_only_the_seven_nearest_put_down_to_the_array": 0.97, "with_the_array's_own_slowing": 0.9, "weight_kept_percent": 82, "on_the_dopant_percent": 3.8, "mostly_in_its_shell": "p", "on_the_replaced_atom_when_undoped_percent": 1.7}, "scattering_potential_for_holes_eV_ang3": 38.0, "notes": ["The dopant's effect on the Fermi level's depth is uncertain. Against the uniform background it's +0.02 eV by the sampled k-points, but +0.07 eV by the two cells' own k-meshes, of a depth of 0.36 eV."]}, "LAK, a meta-GGA made for gaps and bonding": {"k_mesh": "6×6×6, shifted off Γ", "spin": "It was run without spin.", "outcome": "Each dopant gives 1 free hole to the host's valence band, or 3.0×10²¹ cm⁻³.", "undoped_gap_eV": 3.008, "gap_change_eV": -0.09, "conduction_edge": {"shift_eV": 0.237, "weight_kept_percent": 98, "on_the_dopant_percent": 0.7, "split_between": [{"shift_eV": 0.142, "weight_percent": 70}, {"shift_eV": 0.457, "weight_percent": 22}]}, "valence_edge": {"shift_eV": 0.327, "weight_kept_percent": 86, "on_the_dopant_percent": 3.7, "split_between": [{"shift_eV": -0.394, "weight_percent": 12}, {"shift_eV": 0.327, "weight_percent": 86}]}, "free_holes": {"undoped_in_a_uniform_background": {"gap_change_eV": 0.077, "optical_mass_in_electron_masses": 1.12, "unscreened_plasma_energy_eV": 1.93}, "undoped_with_rigid_bands": {"optical_mass_in_electron_masses": 1.11, "optical_mass_by_axis": {"across c": 1.15, "along c": 1.04}, "unscreened_plasma_energy_eV": 1.94, "states_at_the_fermi_level_per_eV_cm3": 1.4e+22}}, "band_at_the_fermi_surface": {"slope_over_the_undoped_band's": 0.98, "at_each_pair_of_k_points": [1.03, 0.91, 1.04, 0.95], "with_only_the_seven_nearest_put_down_to_the_array": 0.96, "with_the_array's_own_slowing": 0.89, "weight_kept_percent": 81, "on_the_dopant_percent": 4.3, "mostly_in_its_shell": "p", "on_the_replaced_atom_when_undoped_percent": 1.8}, "scattering_potential_for_holes_eV_ang3": 37.0, "notes": ["The dopant's effect on the Fermi level's depth is uncertain. Against the uniform background it's +0.01 eV by the sampled k-points, but +0.07 eV by the two cells' own k-meshes, of a depth of 0.35 eV."]}}, "run_times": ["PBEsol relaxation of a doped cell in VASP, 12 runs (72 atoms): 201 to 566 s each on 8 vCPUs (AMD EPYC, Intel Xeon).", "r²SCAN relaxation of a doped cell in VASP, 3 runs (72 atoms): 752 to 999 s each on 32 vCPUs (AMD EPYC).", "r²SCAN relaxation of a doped cell in VASP, 2 runs (32 atoms): 558 to 564 s each on 8 vCPUs (AMD EPYC).", "r²SCAN bands of the doped cell in VASP, 2 runs (32 atoms): 273 to 281 s each on 16 vCPUs (AMD EPYC).", "r²SCAN stress of the doped cell in VASP, 2 runs (32 atoms): 283 to 379 s each on 8 vCPUs (AMD EPYC, Intel Xeon).", "r²SCAN stress of the undoped cell in VASP (32 atoms): 356 s on 8 vCPUs (AMD EPYC).", "r²SCAN relaxation of a doped cell in VASP (32 atoms): 485 s on 16 vCPUs (AMD EPYC).", "r²SCAN bands of the undoped cell in VASP (32 atoms): 273 s on 16 vCPUs (AMD EPYC).", "r²SCAN bands of the undoped cell with carriers in a uniform background in VASP (32 atoms): 234 s on 16 vCPUs (AMD EPYC).", "TASK bands of the doped cell in VASP (32 atoms): 322 s on 16 vCPUs (AMD EPYC).", "TASK bands of the undoped cell in VASP (32 atoms): 195 s on 16 vCPUs (AMD EPYC).", "TASK bands of the undoped cell with carriers in a uniform background in VASP (32 atoms): 292 s on 16 vCPUs (AMD EPYC).", "LAK bands of the doped cell in VASP (32 atoms): 341 s on 16 vCPUs (AMD EPYC).", "LAK bands of the undoped cell in VASP (32 atoms): 272 s on 16 vCPUs (AMD EPYC).", "LAK bands of the undoped cell with carriers in a uniform background in VASP (32 atoms): 132 s on 16 vCPUs (AMD EPYC).", "HSE06 bands of the doped cell in VASP (32 atoms): 844 s on 32 vCPUs (Intel Xeon).", "HSE06 bands of the undoped cell in VASP (32 atoms): 653 s on 32 vCPUs (AMD EPYC).", "HSE06 bands of the undoped cell with carriers in a uniform background in VASP (32 atoms): 1,009 s on 32 vCPUs (AMD EPYC)."]}